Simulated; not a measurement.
{"formula": "Ca10Bi4O3", "space_group": "I4/mmm", "property": "plasma frequency and Fermi velocity", "method": {"name": "r²SCAN+rVV10", "program": "The DFT code and BoltzTraP2 26.3.1", "known_error": "In our tests on 28 metals, its plasma frequencies missed the measured ones by 13% in the median and were mostly too high, most of all in the magnets Fe and FeSn, at 1.7 and 2.6 times the measured."}, "notes": ["BoltzTraP2 interpolated the bands from 370 irreducible k-points. The sums over the Fermi surface are at 300 K, without spin–orbit coupling. The plasma frequency is Drude's, unscreened. All electrons are taken to have one mean free path λ, which isn't calculated. Correlations that make electrons heavier are left out."], "structure": {"cell": {"a": 4.752, "c": 36.283}, "sites": [["Ca", "4c", 0, 0.5, 0], ["Ca", "4e", 0, 0, 0.0677], ["Ca", "4e", 0, 0, 0.2126], ["Ca", "8g", 0, 0.5, 0.1358], ["Bi", "4e", 0, 0, 0.3012], ["Bi", "4e", 0, 0, 0.4329], ["O", "2a", 0, 0, 0], ["O", "4e", 0, 0, 0.1318]], "relaxed_in": "r²SCAN+rVV10", "starting_structure": "a calculated one from the Alexandria database"}, "values": {"plasma_frequency_eV": 2.12, "rms_fermi_velocity_1e5_m_per_s": 3.25, "resistivity_times_mean_free_path_1e-16_ohm_m2": 38.1, "lowest_plasma_frequency_eV": 0.69, "highest_plasma_frequency_eV": 2.55, "resistivity_times_mean_free_path_along_best_axis_1e-16_ohm_m2": 26.6, "resistivity_times_mean_free_path_along_worst_axis_1e-16_ohm_m2": 297}, "ground_state": {"method": "r²SCAN+rVV10", "program": "dft", "energy_above_hull_meV_per_atom": 82, "magnetic_order": "none"}, "notes_on_the_results": {"notes": ["The plasma frequency is 2.55 eV in the ab plane and 0.69 along c, with a root mean square of 2.12. On their own k-mesh, these sums have 0.39 states per eV and atom at the Fermi level.", "The resistivity times λ is 26.6 × 10⁻¹⁶ Ω m² in the ab plane and 297 along c, with a harmonic mean of 38.1."]}, "run_times": {"this_property": ["r²SCAN+rVV10 single point with band energies, 7 runs (17 atoms, 128 k-points): from 12 s (bands at 30 k-points) to 57 s (bands at 370 k-points) on 16 vCPUs (AMD EPYC), summing to 4.4 min.", "BoltzTraP2, band interpolation and Boltzmann transport, 4 runs (17 atoms, 12 bands): from 3 s (30 irreducible k-points) to 4 s (370 irreducible k-points) on 4 vCPUs (AMD EPYC), summing to 13 s.", "Together these used 71 vCPU-minutes."]}}